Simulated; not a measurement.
{"formula": "Nb4NiRu5", "space_group": "C2/m", "property": "electric field gradients and quadrupole couplings", "method": {"name": "r²SCAN", "program": "our DFT code", "known_error": "In our tests on 74 crystals, none a known magnet or with a U, 83 quadrupole couplings lay typically 10% from the measured ones, but small ones can be far off, and in four salts with nearly degenerate d orbitals Fe's Mössbauer splittings were mostly 1.6 to 3 times too large."}, "notes": ["The gradients are for atoms at rest. Vzz is the tensor's principal value of largest size. A coupling is the size of eQVzz/h, for the isotope's tabulated quadrupole moment Q (Stone, IAEA, INDC(NDS)-0833, 2021). A site's number counts its element's sites in the structure's order.", "The gradient at Ni is less sure than the known error says. In our repeats of gradients over 0.3 × 10²¹ V/m² that passed our other checks, our DFT code's and VASP's sizes differed by over a quarter at 17 of 48 sites of Ni and 12 of 44 of Ir, against 4% of all others.", "The gradients are those of the magnetic state, whose order, uneven filling of the orbitals or slight distortion can give a site a gradient or an asymmetry that the structure's symmetry forbids. Where it makes a site's atoms differ, the largest is given. An NQR line leaves out the hyperfine field of that order, which would split it."], "caution": "Some of these results are doubtful; see the notes after them.", "structure": {"cell": {"a": 14.32, "b": 4.223, "c": 5.335, "beta": 110.33}, "sites": [["Nb", "4i", 0.1958, 0, 0.1306], ["Nb", "4i", 0.418, 0, 0.6574], ["Ni", "2a", 0, 0, 0], ["Ru", "2c", 0, 0, 0.5], ["Ru", "4i", 0.203, 0, 0.62], ["Ru", "4i", 0.3846, 0, 0.1352]], "relaxed_in": "r²SCAN", "starting_structure": "a calculated one from the Alexandria database"}, "values": {"sites": {"Nb1": {"Vzz_1e21_V_per_m2": -3.82, "asymmetry": 0.43, "Vzz_axis": "along b", "isotope": "93Nb", "quadrupole_coupling_size_MHz": 29.5, "highest_NQR_line_MHz": 4.85}, "Nb2": {"Vzz_1e21_V_per_m2": -2.15, "asymmetry": 0.07, "Vzz_axis": "at 43° to its shortest bond (to Ru)", "isotope": "93Nb", "quadrupole_coupling_size_MHz": 16.7, "highest_NQR_line_MHz": 2.77}, "Ni": {"Vzz_1e21_V_per_m2": -5.52, "asymmetry": 0.11, "isotope": "61Ni", "quadrupole_coupling_size_MHz": 21.6, "highest_NQR_line_MHz": 10.8}, "Ru1": {"Vzz_1e21_V_per_m2": 4.44, "asymmetry": 0.3, "isotope": "101Ru", "quadrupole_coupling_size_MHz": 49.4, "highest_NQR_line_MHz": 14.6}, "Ru2": {"Vzz_1e21_V_per_m2": -5.13, "asymmetry": 0.52, "isotope": "101Ru", "quadrupole_coupling_size_MHz": 57.1, "highest_NQR_line_MHz": 16.3}, "Ru3": {"Vzz_1e21_V_per_m2": 3.99, "asymmetry": 0.13, "isotope": "101Ru", "quadrupole_coupling_size_MHz": 44.3, "highest_NQR_line_MHz": 13.3}}}, "ground_state": {"method": "r²SCAN", "program": "our DFT code", "energy_above_hull_meV_per_atom": 40, "magnetic_order": "antiferromagnetic"}, "notes_on_the_results": {"notes": ["By Löwdin's projections, Nb1's d orbitals hold 4.17 electrons, and dxy + dx²−y² − (dxz + dyz)/2 − dz² is −0.05, with z along the axis of Vzz; Nb2's d orbitals hold 4.16 electrons, and dxy + dx²−y² − (dxz + dyz)/2 − dz² is −0.07, with z along the axis of Vzz. These counts move charge from anions to cations, so they compare only between sites with like neighbours, and to about 0.03 electron. A positive imbalance makes Vzz more positive, but uneven p orbitals, which aren't counted, often outweigh it.", "At Ni, Ru1, Ru2 and Ru3, a coarser mesh of k-points may change the gradient by up to a quarter, or by 0.04 × 10²¹ V/m² where it is small.", "The remaining notes are on the crystal's structure and ground state.", "DFT often gives a metal weak moments that the real one lacks, so this one's may not be real."]}, "run_times": {"this_property": ["Our DFT code, r²SCAN single point with electric field gradients, 2 runs (20 atoms, spin-polarised): 2.6 min (315 k-points) and 5.9 min (720 k-points) on 16 vCPUs (AMD EPYC).", "Our DFT code, r²SCAN single point (20 atoms, 288 k-points, spin-polarised): 2.6 min on 16 vCPUs (AMD EPYC).", "Together these used 2.9 vCPU-hours."]}}